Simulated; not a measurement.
{"material": "amorphous Ge₂₄As₁₅S₃₂Te₂₉", "nominal_atomic_percent": {"As": 15.0, "Ge": 24.0, "S": 32.0, "Te": 29.0}, "how_its_cells_were_made": "A learned potential (a NEP) cooled 6 melts of about 100 atoms (starting temperature 1200 K) at 0.7 K/ps, under 0.3 GPa, and another, PET-MAD, annealed them. VASP, in r²SCAN+rVV10 without spin, then relaxed each glass's atoms and volume at 0 K. The melts were cooled under a load, which was chosen to bring six trial glasses near their measured densities. So fast a quench leaves more disorder than a real glass has, and the composition may really crystallise or unmix.", "cell": "Number 5 of 6. One cell's values scatter about the glass's.", "atoms_in_the_cell": {"As": 14, "Ge": 24, "S": 32, "Te": 29}, "structure": {"method": "A learned potential's quench, last relaxed in r²SCAN+rVV10 by our DFT code.", "cubic_cell_side_angstrom": 14.376, "positions_angstrom": {"As": [[7.54, 7.18, 7.55], [4.25, 7.19, 8.29], [12.03, 3.2, 8.65], [7.82, 7.35, 3.95], [3.41, 1.59, 8.26], [2.62, 1.23, 2.1], [14.24, 1.45, 5.13], [12.51, 12.14, 10.02], [3.55, 10.93, 8.99], [12.48, 4.37, 6.49], [0.73, 6.93, 8.83], [2.25, 6.7, 6.84], [5.8, 9.0, 7.32], [5.78, 5.49, 7.3]], "Ge": [[11.83, 0.93, 7.73], [9.85, 14.33, 14.34], [8.53, 12.47, 8.68], [4.42, 8.75, 12.68], [11.47, 3.19, 13.23], [6.16, 5.23, 12.47], [11.01, 14.1, 4.26], [12.27, 4.41, 1.9], [10.77, 10.61, 1.44], [11.54, 10.44, 11.77], [9.22, 4.77, 10.59], [2.91, 11.99, 0.3], [11.33, 7.6, 2.81], [0.39, 4.17, 13.84], [3.01, 12.51, 10.84], [5.99, 13.84, 7.97], [9.18, 2.37, 2.77], [2.96, 5.67, 14.09], [4.67, 14.21, 2.09], [6.45, 2.36, 0.5], [11.73, 10.86, 3.7], [5.86, 2.33, 3.93], [1.02, 9.99, 12.3], [8.1, 7.99, 12.15]], "S": [[14.13, 3.31, 1.44], [2.49, 3.45, 13.73], [5.7, 1.66, 8.03], [8.86, 6.61, 5.78], [11.78, 1.2, 14.17], [13.42, 3.46, 12.18], [8.61, 2.94, 0.71], [11.18, 3.14, 3.4], [6.98, 4.96, 10.41], [6.06, 0.17, 0.34], [11.37, 8.86, 4.65], [7.91, 3.06, 4.47], [5.88, 0.09, 3.95], [0.8, 6.34, 13.76], [4.19, 12.04, 2.15], [5.85, 3.04, 12.88], [12.99, 6.14, 3.1], [6.73, 12.97, 9.92], [11.86, 8.71, 0.95], [9.77, 2.94, 11.83], [5.24, 3.35, 2.02], [9.36, 6.63, 2.46], [10.51, 12.13, 5.13], [9.36, 0.1, 2.66], [4.12, 6.14, 12.1], [7.83, 13.38, 6.76], [2.6, 8.93, 11.14], [11.17, 5.05, 0.1], [7.43, 6.52, 13.75], [0.94, 12.16, 11.68], [13.44, 9.09, 11.87], [10.56, 1.22, 5.89]], "Te": [[5.19, 9.47, 4.77], [8.16, 10.45, 1.32], [3.85, 3.28, 5.21], [7.91, 9.98, 4.56], [11.85, 10.44, 8.16], [4.1, 6.79, 1.6], [9.53, 3.81, 8.21], [10.33, 7.08, 11.11], [3.61, 3.97, 9.46], [2.1, 0.21, 4.51], [8.26, 10.47, 12.94], [6.21, 8.69, 10.5], [14.17, 11.73, 3.89], [1.47, 14.17, 0.24], [0.97, 4.52, 9.84], [1.74, 9.08, 5.91], [3.15, 0.73, 10.75], [3.82, 12.77, 7.11], [0.61, 3.87, 5.86], [4.94, 5.81, 4.8], [1.08, 10.54, 8.14], [12.75, 6.67, 7.7], [10.58, 13.92, 9.75], [13.08, 13.93, 2.68], [14.1, 14.2, 7.29], [1.45, 9.88, 0.47], [11.8, 12.21, 14.05], [4.68, 11.82, 12.76], [9.22, 9.99, 8.93]]}}, "density": {"method": "The volume that VASP's r²SCAN+rVV10 gave after the learned potential's quench.", "known_error": "It was about 4% under the measured density in 32 chalcogenide glasses and films.", "g_per_cm3": 4.2}, "thermal_conductivity": {"method": "Calculated by the harmonic theory of Allen and Feldman, in r²SCAN+rVV10 without spin, by our plane-wave PAW DFT code. That relaxed the cell's atoms again at its volume, to 0.003 eV/Å, and found its force constants by perturbation theory, at 300 eV and Γ. They were interpolated to 4×4×4 wavevectors, with the long-ranged forces of the Born charges. A mode's diffusivity sums its couplings to the others by the heat flux, and we gave that sum's delta function a Gaussian's standard deviation of 0.47 meV, which is four spacings of the lower half of the modes. The modes have Bose–Einstein statistics, and the structure is frozen at every temperature. Anharmonicity, the long free paths of sound waves, any electrons' heat and a film's interfaces are left out.", "known_error": "It usually reads low, and it failed its check on changes. For about 35 chalcogenide glasses and films at room temperature, it gave a median of about 0.75 of the measured value, and 0.6 to 1.15 for eight in ten. Most bulk selenides read about 0.7, as did Ge₂Sb₂Te₅, the best-measured film, while one laboratory's films and two Te-rich glasses mostly read high. It followed the changes among bulk Ge–Ga–Se glasses, but among like tellurides it did worse than assuming none. Other temperatures are unchecked, and many such glasses soften or crystallise below 600 K.", "at_300_k_w_per_m_k": 0.147, "along_x_y_and_z_at_300_k_w_per_m_k": [0.167, 0.149, 0.126], "by_temperature_w_per_m_k": {"100 K": 0.131, "150 K": 0.14, "200 K": 0.144, "250 K": 0.146, "300 K": 0.147, "400 K": 0.149, "500 K": 0.149, "600 K": 0.15}}, "dielectric_response": {"method": "Perturbation theory in r²SCAN+rVV10 by our DFT code, on one shifted k-point, with the ions' part from the harmonic modes at Γ. One soft mode can dominate that part in a cell.", "known_error": "These weren't checked against measurements, and defect levels in a quenched cell's gap can inflate them. In 99 chalcogenide cells the electronic constant was a median 6% above that of a method in VASP, and the static one 9%. In this cell, the program warned that the k-points may be too few for this response.", "electronic_dielectric_constant": 8.96, "static_dielectric_constant": 13.0, "mean_born_charges_e": {"As": 0.78, "Ge": 2.57, "S": -1.68, "Te": -0.65}}, "run_times": ["r²SCAN+rVV10 relaxation, perturbation theory with a field and Allen–Feldman sums in our DFT code (99 atoms): 776 s on 16 vCPUs (AMD EPYC)."]}